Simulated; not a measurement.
{"formula": "BAs", "space_group": "F-43m", "property": "a dopant's or impurity's charge states, levels and formation energy", "of": {"defect": "Sn on B's site"}, "series": ["Guests on B's site in BAs (F-43m)", "Sn on B's site in different crystals"], "results": {"r²SCAN": {"method": {"name": "r²SCAN supercell at one k-point, searched from several starting structures in PBEsol, corrected for its size, and set against HSE06's band edges, with the energies of the states that are stable or nearly so from a larger supercell of 128 atoms at four k-points", "program": "VASP 6.6.1 for the supercells and the alignment of the band edges, and our DFT code for the host's permittivities, gap in HSE06 and competing phases, with our own scripts for the search, the relaxations and the size correction", "known_error": "As it's run here, 16 levels of single donors were 0.12 eV from measured ones on average, or 39% of their mean depth. It gave no value for 4 more, which may be the harder ones. The tests of the method as it's run here weren't blind: the calculation, and our rules for which values count, were refined after results on those cases had been seen, though nothing was fitted to them. With earlier builds and no larger supercell, a blind test missed our pass mark on 20 donors, whose depths were 0.15 eV from measured ones on average (75% of the mean depth). Formation energies were checked only for 8 interstitial 3d metals in Si, and were 0.43 eV (16%) from measured ones on average, and mostly too low.", "formation_energies": "They are VASP's, all lowered by 0.05 eV, which is our DFT code's difference from it on single points at a charge of +1, each with its own elements. That is because VASP's PAW files here are lighter."}, "values": {"host_band_gap_in_HSE06_eV": 1.83, "stable_charges": [1, 0], "further_charges_may_be_stable": true, "transition_levels": [{"charges": "+1/0", "rests_on": "a hydrogen-like model with r²SCAN's band mass", "above_valence_band_eV": 1.78, "below_conduction_band_eV": 0.05, "kind": "shallow donor"}], "formation_energy_with_fermi_level_at_valence_band_top_eV": {"+1": 2.77, "0": 4.56}, "formation_energy_with_fermi_level_in_mid_gap_eV": 3.69, "growth_for_these_energies": {"favours_the_defect": "most", "chemical_potentials_from_elements_at_0_K_eV": {"Sn": -0.16, "B": -0.24}, "in_equilibrium_with": ["the phases into which the crystal would decompose, in its place", "elemental As", "solid SnAs₂ (structure by analogy)", "solid B₆As from the Materials Project"]}}, "bader_charges": {"method": "Bader's partition of r²SCAN's density in our DFT code, on VASP's structures and spins, in units of e. They are usually much smaller than formal charges.", "by_the_cell's_charge": {"+1": {"guest": 0.81, "atom_that_it_replaces": 0.21, "nearest_neighbours": [{"element": "As", "count": 4, "mean_charge": -0.42, "in_the_perfect_crystal": -0.21}]}}}, "second_code": {"method": "Our DFT code repeated the stable states in r²SCAN as single points on VASP's structures and spins, with its own PAW files and its own energies of the elements. It then searched each for a lower electronic state, with the spin free and the atoms held. The structures, the band edges, any change in a larger supercell and any hydrogen-like estimate are taken from the first calculation, so those aren't checked.", "formation_energy_from_the_elements_in_mid_gap": {"VASP_eV": 3.82, "dft_eV": 3.78, "difference_as_percent": -1.2}, "search_by_charge": {"+1": "It found no state more than 0.05 eV lower."}}}, "HSE06": {"method": {"name": "HSE06 supercell at one k-point, with the atoms relaxed from where r²SCAN left them after a search in PBEsol, and corrected for its size, with r²SCAN's changes of energy in a larger supercell of 128 atoms at four k-points", "program": "Our DFT code, after the semilocal runs in VASP 6.6.1, with our own scripts for the search, the relaxations and the size correction", "known_error": "As it's run here, 19 levels of single donors were 0.10 eV from measured ones on average, or 32% of their mean depth. It gave no value for 1 more, which may be the harder ones. The tests of the method as it's run here weren't blind: the calculation, and our rules for which values count, were refined after results on those cases had been seen, though nothing was fitted to them. With an earlier build of VASP, no larger supercell and the atoms held, a blind test missed our pass mark on 20 donors, whose depths were 0.13 eV from measured ones on average (59% of the mean depth)."}, "values": {"host_band_gap_eV": 1.83, "stable_charges": [1, 0], "further_charges_may_be_stable": true, "transition_levels": [{"charges": "+1/0", "rests_on": "a hydrogen-like model with r²SCAN's band mass", "above_valence_band_eV": 1.78, "below_conduction_band_eV": 0.05, "kind": "shallow donor"}]}}, "DD-RSH-CAM": {"method": {"name": "DD-RSH-CAM supercell at one k-point, with the atoms relaxed from where r²SCAN left them after a search in PBEsol, and corrected for its size, with r²SCAN's changes of energy in a larger supercell of 128 atoms at four k-points", "program": "Our DFT code, after the semilocal runs in VASP 6.6.1, with our own scripts for the search, the relaxations and the size correction", "known_error": "As it's run here, 20 levels of single donors were 0.15 eV from measured ones on average, or 50% of their mean depth, and mostly too deep. The tests of the method as it's run here weren't blind: the calculation, and our rules for which values count, were refined after results on those cases had been seen, though nothing was fitted to them. With an earlier build of VASP, no larger supercell and the atoms held, a blind test missed our pass mark on 17 donors, whose depths were 0.19 eV from measured ones on average (79% of the mean depth)."}, "values": {"stable_charges": null, "transition_levels": null}}}, "agreement": "The functionals r²SCAN and HSE06 agree that this defect can turn positive (a donor level), and that it is stable at a charge of +1 and 0. A level counts here however deep it is, and needn't dope the crystal. Further charges may be stable in each. The defect has no settled list of charges in DD-RSH-CAM. The one level that can be compared is (+1/0): r²SCAN and HSE06 make it shallow by the same hydrogen-like model, and differ by under 1% of the gap. Levels that aren't settled in DD-RSH-CAM are left out of this comparison, and may differ more. These results aren't independent: the hybrids start from r²SCAN's structures and spins, or from each other's, and try no other charge, and r²SCAN takes HSE06's band edges.", "formation_energy_from_the_elements_in_mid_gap": {"about": "The guest comes from its element at 0 K, and any atom that it replaces returns to its own, so no compound limits their chemical potentials. The Fermi level is in the middle of HSE06's gap, and each method has its own lowest charge there. The elements have r²SCAN's structures and magnetic orders in each method, but for weak moments and moves worth under 0.05 eV, and any change that r²SCAN found in a larger supercell is added in each. Unless it's noted otherwise, the r²SCAN and rev-vdW-DF2 values are VASP's, shifted by our DFT code's difference from it on single points in r²SCAN. The HSE06 value comes from the same code and supercells as its levels, with no dispersion forces. The rev-vdW-DF2 value comes from single points in VASP on r²SCAN's structures and spins, at each charge within 0.5 eV of the lowest in r²SCAN. HSE06's and rev-vdW-DF2's formation energies haven't been checked against measurements.", "r²SCAN": {"program": "VASP, shifted towards our DFT code", "charge": 1, "energy_eV": 3.78}, "HSE06": {"program": "our DFT code", "charge": 1, "energy_eV": 3.65, "by_charge_with_fermi_level_at_valence_band_top_eV": {"+1": 2.74}}, "rev-vdW-DF2": {"program": "VASP, shifted towards our DFT code", "charge": 1, "energy_eV": 3.8}, "agreement": {"on_the_sign": "they agree", "spread_eV": 0.15, "spread_as_percent_of_the_mean_size": 4}}, "explaining_quantities": {"about": "These are for the first supercell, and the charges that came out stable, except those whose energy is only an estimate. Each functional relaxes from the last one's structure, and stops once it's predicted to gain under 8 meV more (16 in r²SCAN, after its first step), so distances may be a few hundredths of an Å off its own minimum, or still the last one's. One k-point can split bonds that should be equal, by as much as 6% for a soft centre in a narrow gap, and so a splitting of that size doesn't show a real distortion. A guest's move off its site may be false too. Orbitals are Kohn–Sham ones at the supercell's one k-point, which misses the band edges, and count from that functional's own valence-band top with no correction for the cell's charge, so they aren't transition levels. The nearest atoms needn't all be bonded.", "host_band_edges_on_r²SCAN's_structure_with_the_mean_potentials_aligned": {"r²SCAN": {"valence_band_top_eV": 0.0, "conduction_band_bottom_eV": 1.37}, "HSE06": {"valence_band_top_eV": -0.3, "conduction_band_bottom_eV": 1.52}}, "host_static_permittivity_in_r²SCAN_principal_values": [9.4, 9.4, 9.4], "r²SCAN": {"moments_and_shares": "within VASP's atomic spheres", "nearest_atoms_of_the_replaced_atom_Å": {"As": [2.07, 2.07, 2.08, 2.08]}, "by_charge": {"+1": {"nearest_atoms_Å": {"As": [2.4, 2.4, 2.4, 2.4]}, "guest_off_its_site_Å": 0.05, "largest_move_of_a_host_atom_Å": 0.36, "the_cell's_moment_μB": 0, "highest_filled_orbital": {"eV": -0.28, "percent_on_the_guest": 5}, "lowest_empty_orbital": {"eV": 1.74, "percent_on_the_guest": 8}}}}, "HSE06": {"moments_and_shares": "Hirshfeld's and Voronoi's, in our DFT code", "nearest_atoms_of_the_replaced_atom_Å": {"As": [2.07, 2.07, 2.08, 2.08]}, "by_charge": {"+1": {"no_atom_moved_in_this_functional": true, "nearest_atoms_Å": {"As": [2.4, 2.4, 2.4, 2.4]}, "guest_off_its_site_Å": 0.05, "largest_move_of_a_host_atom_Å": 0.36, "the_cell's_moment_μB": 0, "highest_filled_orbital": {"eV": -0.35, "percent_on_the_guest": 3}, "lowest_empty_orbital": {"eV": 2.23, "percent_on_the_guest": 4}}}}, "DD-RSH-CAM": {"moments_and_shares": "Hirshfeld's and Voronoi's, in our DFT code", "nearest_atoms_of_the_replaced_atom_Å": {"As": [2.07, 2.07, 2.08, 2.08]}, "by_charge": {"+1": {"is_settled": false, "no_atom_moved_in_this_functional": true, "nearest_atoms_Å": {"As": [2.4, 2.4, 2.4, 2.4]}, "guest_off_its_site_Å": 0.05, "largest_move_of_a_host_atom_Å": 0.36, "the_cell's_moment_μB": 0, "highest_filled_orbital": {"eV": -0.33, "percent_on_the_guest": 4}, "lowest_empty_orbital": {"eV": 2.19, "percent_on_the_guest": 4}}, "0": {"is_settled": false, "nearest_atoms_Å": {"As": [2.42, 2.42, 2.44, 2.44]}, "guest_off_its_site_Å": 0.03, "largest_move_of_a_host_atom_Å": 0.38, "the_cell's_moment_μB": 1, "moment_on_the_guest_μB": 0.04, "highest_filled_orbital": {"eV": 1.66, "percent_on_the_guest": 4}, "lowest_empty_orbital": {"eV": 2.2, "percent_on_the_guest": 4}}}}}, "structure": {"host": {"relaxed_in": "r²SCAN", "relaxed_by": "our DFT code", "cell": {"a": 4.784}, "sites": [["B", "4a", 0, 0, 0], ["As", "4c", 0.25, 0.25, 0.25]], "starting_structure": "a measured one from the Crystallography Open Database"}, "defect_in_r²SCAN": {"supercell_vectors_Å": [[-7.177, 0.0, 7.177], [0.0, 7.177, 7.177], [-7.177, 7.177, 0.0]], "the_16_nearest_atoms_from_the_guest_by_charge_Å": {"+1": [["As", 1.36, 1.37, 1.42], ["As", -1.36, -1.37, 1.42], ["As", -1.4, 1.41, -1.35], ["As", 1.4, -1.41, -1.35], ["B", 0.0, -2.44, -2.38], ["B", 0.0, 2.44, -2.38], ["B", -2.44, 0.0, -2.39], ["B", 2.43, 0.0, -2.39], ["B", 2.43, 2.43, 0.05], ["B", -2.43, 2.43, 0.06], ["B", -2.43, -2.43, 0.05], ["B", 2.43, -2.43, 0.06], ["B", -2.43, 0.01, 2.48], ["B", -0.02, 2.43, 2.48], ["B", 2.42, -0.02, 2.48], ["B", 0.02, -2.43, 2.48]]}}}, "notes": {"on all the methods": ["Charges from +1 to −1 were calculated, in a supercell of 54 atoms whose images lie 10.1 Å apart. There, at one mean-value k-point, away from Γ, VASP relaxed 26 defect structures with PBEsol, and then, with r²SCAN, the best at each charge that the defect held. A relaxation stops, often at its first step in the second functional, once it is predicted to gain under 4 meV more in the first or 8 meV in the second (16 after its first step), and that gain is counted. One that runs out of steps may have up to 50 meV left. The size correction (after Kumagai and Oba) uses a static permittivity of 9.4. Of the structures in PBEsol, 16 began from random distortions, at charges of +1 and 0, and six of these came to no usable end. Where PBEsol left other forms near the best there, the lowest few were relaxed in r²SCAN too. That stage found no clearly lower state that is counted.", "Every value leaves out spin–orbit coupling, which in r²SCAN narrows the host's gap by 0.07 eV (5%).", "The host was relaxed with its symmetry kept. On a coarser k-mesh that both codes took, VASP's gap with the supercell's PAW files differs from our DFT code's in HSE06 by +0.004 eV (+0.2%), and in DD-RSH-CAM by +0.047 eV (+2.6%). The conduction-band bottom is set by our DFT code's gap, so depths below it from VASP's cells would change by as much against VASP's own.", "DD-RSH-CAM's share of exact exchange comes from the electronic permittivity in r²SCAN, and wasn't made self-consistent. Fitted to the screening in the random-phase approximation on r²SCAN's bands, its inverse range is 1.37 Å⁻¹.", "The search can still miss a lower structure. In 91 settled defects of a random sample, twelve further random starting structures at each charge that they held lowered the least energy at some Fermi level by over 0.1 eV in 11, in r²SCAN's first supercell. The median of those falls was 0.4 eV (17% of the gap), and the largest 1.9 eV. Counting unstable charges too, 27 of 424 states fell by over 0.1 eV. This record's values include no such further random structures.", "To scale any error here, 0.1 eV is 5.5% of this crystal's gap in HSE06. The tests and other runs of ours that the methods' notes cite mostly used earlier builds of the programs."], "on r²SCAN": ["Aligned by the mean electrostatic potential, HSE06's valence-band top lies 0.30 eV below r²SCAN's, and its conduction-band bottom 0.15 eV above r²SCAN's, whose gap is 1.37 eV with the supercell's settings. Unless it is said below, a deep level stays put while those edges move, so its depth changes by that edge's shift.", "With r²SCAN, VASP also relaxed the states that are stable or nearly so in a larger supercell, of 128 atoms whose images lie 13.5 Å apart, and corrected them likewise. That changed their energies by −0.31 eV at +1 and −0.35 eV at 0. In that cell they and the perfect crystal were last relaxed with four k-points in place of one, which by itself changed their energies by up to 0.01 eV, except that a state with a trapped or a widely spread carrier kept one, and takes that change from a state without it. The results include those changes, while the structures are the first cell's. Any other charge takes the change of the nearest one that was repeated. Counting from the valence-band top, the first cell alone gave (+1/0) shallow, about 0.046 eV from the conduction-band bottom by a hydrogen-like model. A still larger cell might move the formation energy by up to as much again, either way.", "The level (+1/0) is shallow: no deeper state of its electron was found by a search that began in PBEsol, and a hydrogen-like model with a calculated band mass of 0.29 free-electron masses binds it by roughly 0.046 eV.", "At a charge of +1, it has 4 As at 2.40 Å, where B had 4 As at 2.07 Å.", "These energies put the crystal 23 meV per atom above its competing phases of other formulas, which is within the functional's error, so it is taken as level with them, which narrows the chemical potentials' range or fixes them.", "At a charge of −1 the extra electrons spread widely from each of the search's usual starting structures that settled in PBEsol, whose conduction band lies too low. So four distorted starting structures were relaxed again at a k-point where that band lies 0.25 eV higher. None gave a settled structure with those electrons localised in the gap. A DX centre isn't ruled out.", "With the Fermi level at the valence-band top, the formation energy is 7.04 eV at a charge of −1. By these runs that charge is never stable, and in a larger cell the defect may not keep it.", "The supercell's shape and volume were held, and the strain around this Sn reaches its images, so the formation energies may be too high or too low.", "The chemical potentials rest on energies at 0 K in r²SCAN, by our DFT code, of the elements, the host and any competing phases, each relaxed within its symmetry and searched for lower magnetic states in small cells. Those phases were picked from lists of known and predicted crystals by earlier calculations and learned potentials' estimates, so one may have been missed. Unmeasured cells that seem to be only the host with a little of the guest weren't counted.", "The potentials depend on a compound of which our lists have no measured structure. If it isn't really so stable, the defect would usually cost less.", "Only the nearest neighbours are listed, so longer bonds may be left out."], "on HSE06": ["Our DFT code then relaxed the perfect cell and three of the defect's structures in HSE06, on the same lattice. The perfect cell's atoms hardly moved. The valence-band top is the perfect cell's highest level, moved by HSE06's step from its k-point to the true top, and the gap of 1.8 eV is HSE06's by our DFT code.", "At each structure's end our DFT code searched for a lower electronic state, with the net spin free. The atoms were held in that search, so it can miss a state that is lower only once they have moved. For the states that count it found none more than 0.03 eV lower.", "With r²SCAN, VASP also relaxed the states that are stable or nearly so in a larger supercell, of 128 atoms whose images lie 13.5 Å apart, and corrected them likewise. That changed their energies by −0.31 eV at +1 and −0.35 eV at 0. In that cell they and the perfect crystal were last relaxed with four k-points in place of one, which by itself changed their energies by up to 0.01 eV, except that a state with a trapped or a widely spread carrier kept one, and takes that change from a state without it. HSE06 wasn't run in that cell, and its energies at those charges are given the same changes. Any other charge takes the change of the nearest one that was repeated.", "As the Fermi level rises through the gap, the defect's charge goes from +1 to 0. (+1/0) is shallow: no deeper state of its electron was found, and a hydrogen-like model with a calculated band mass of 0.29 free-electron masses binds it by roughly 0.046 eV. No negative state was found to be stable in the gap (though the crossing (+1/−1) lies only 0.20 eV inside the conduction band).", "Counting from the valence-band top, the study from r²SCAN's energies, in the same gap, has (+1/0) shallow, about 0.046 eV from the conduction-band bottom by a hydrogen-like model.", "At a charge of +1, it has 4 As at 2.40 Å, where B had 4 As at 2.07 Å.", "The defect's own relaxation in HSE06 gained 0.00 eV at +1, 0.00 eV at 0 and 0.00 eV at −1.", "At a charge of −1 the extra electrons spread widely from each of the search's usual starting structures that settled in PBEsol, whose conduction band lies too low. So four distorted starting structures were relaxed again at a k-point where that band lies 0.25 eV higher. None gave a settled structure with those electrons localised in the gap. A DX centre isn't ruled out.", "A shallow level's depth isn't the hybrid's own, since the model takes the mass and permittivity that the study in r²SCAN used.", "Only the nearest neighbours are listed, so longer bonds may be left out."], "on DD-RSH-CAM": ["Our DFT code then relaxed the perfect cell and three of the defect's structures in DD-RSH-CAM, on the same lattice. The perfect cell's atoms hardly moved. The valence-band top is the perfect cell's highest level, moved by DD-RSH-CAM's step from its k-point to the true top, and the gap of 1.8 eV is DD-RSH-CAM's by our DFT code. DD-RSH-CAM's share of exact exchange falls from 100% at short range to 11% at long range, which is the inverse of the crystal's electronic permittivity, and is half way between at 0.3 Å.", "At each structure's end our DFT code searched for a lower electronic state, with the net spin free. The atoms were held in that search, so it can miss a state that is lower only once they have moved. For the states that count it found none more than 0.03 eV lower.", "With r²SCAN, VASP also relaxed the states that are stable or nearly so in a larger supercell, of 128 atoms whose images lie 13.5 Å apart, and corrected them likewise. That changed their energies by −0.31 eV at +1 and −0.35 eV at 0. In that cell they and the perfect crystal were last relaxed with four k-points in place of one, which by itself changed their energies by up to 0.01 eV, except that a state with a trapped or a widely spread carrier kept one, and takes that change from a state without it. DD-RSH-CAM wasn't run in that cell, and its energies at those charges are given the same changes. Any other charge takes the change of the nearest one that was repeated.", "Its levels in DD-RSH-CAM aren't settled, since at a charge of 0 a carrier has a wide orbital, which in so small a cell gains up to 0.2 eV too much by exchange with itself.", "Counting from the valence-band top, the study from r²SCAN's energies, in HSE06's gap of 1.8 eV, has (+1/0) shallow, about 0.046 eV from the conduction-band bottom by a hydrogen-like model.", "These further numbers aren't settled. By DD-RSH-CAM's own states, at +1, 0 and −1, (+1/0) lies 0.08 eV below the conduction-band bottom. The energy of so spread an electron depends on the cell. At its one k-point, the perfect crystal's lowest empty level lies 0.58 eV above the conduction-band bottom, and the electron gains up to 0.22 eV by exchange with itself."]}, "run_times": ["HSE06 single point, with a search for lower states, in our DFT code (54 atoms): 76 s on 8 vCPUs (AMD EPYC).", "HSE06 relaxation, with a search for lower states, in our DFT code, 4 runs (54 atoms): 43 to 326 s each on 8 vCPUs (AMD EPYC, Intel Xeon).", "HSE06 band edges of the host in our DFT code (2 atoms): 4 s on 16 vCPUs (AMD EPYC).", "DD-RSH-CAM single point, with a search for lower states, in our DFT code (54 atoms): 85 s on 8 vCPUs (AMD EPYC).", "DD-RSH-CAM relaxation, with a search for lower states, in our DFT code, 4 runs (54 atoms): 68 to 530 s each on 8 vCPUs (AMD EPYC, Intel Xeon).", "DD-RSH-CAM band edges of the host in our DFT code (2 atoms): 4 s on 16 vCPUs (AMD EPYC).", "HSE06 single point of a reference in our DFT code, 2 runs (2 to 12 atoms): 12 to 18 s each on 8 vCPUs (AMD EPYC).", "r²SCAN single point, with a search for lower states, in our DFT code, 2 runs (54 atoms): 39 to 49 s each on 8 vCPUs (Intel Xeon).", "r²SCAN single point of a reference in our DFT code, 2 runs (2 to 12 atoms): 3 s each on 8 vCPUs (AMD EPYC)."]}